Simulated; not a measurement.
{"formula": "Mg2Ir5ZnP2", "space_group": "P4/mbm", "property": "electric field gradients and quadrupole couplings", "method": {"name": "r²SCAN", "program": "dft", "known_error": "These runs use's own PAW data, which differ from the ground state's."}, "notes": ["The gradients are for atoms at rest. Vzz is the tensor's principal value of largest size. A coupling is the size of eQVzz/h, for the isotope's tabulated quadrupole moment Q (Stone, IAEA, INDC(NDS)-0833, 2021). A site's number counts its element's sites in the structure's order.", "Spin–orbit coupling is left out, which can move the gradients at and beside Ir. In our tests it moved some heavy elements' by next to nothing, and Bi's in Bi₂Se₃ by over half."], "caution": "Some of these results are doubtful; see the notes after them.", "values": {"sites": {"Mg": {"Vzz_1e21_V_per_m2": 0.79, "asymmetry": 0.35, "isotope": "25Mg", "quadrupole_coupling_size_MHz": 3.79, "highest_NQR_line_MHz": 1.11}, "Ir1": {"Vzz_1e21_V_per_m2": 13.7, "asymmetry": 0.43, "Vzz_axis": "along c", "isotope": "191Ir", "quadrupole_coupling_size_MHz": 270, "highest_NQR_line_MHz": 139}, "Ir2": {"Vzz_1e21_V_per_m2": 18.3, "asymmetry": 0.31, "Vzz_axis": "along c", "isotope": "191Ir", "quadrupole_coupling_size_MHz": 362, "highest_NQR_line_MHz": 184}, "Zn": {"Vzz_1e21_V_per_m2": 0.51, "asymmetry": 0.0, "isotope": "67Zn", "quadrupole_coupling_size_MHz": 1.51, "highest_NQR_line_MHz": 0.454}, "P": {"Vzz_1e21_V_per_m2": -2.47, "asymmetry": 0.64}}}, "structure": {"cell": {"a": 9.296, "c": 3.346}, "sites": [["Mg", "4g", 0.1716, 0.6716, 0], ["Ir", "2c", 0, 0.5, 0.5], ["Ir", "8j", 0.0727, 0.2079, 0.5], ["Zn", "2a", 0, 0, 0], ["P", "4g", 0.3692, 0.8692, 0]], "relaxed_in": "r²SCAN", "starting_structure": "a calculated one from the Alexandria database"}, "ground_state": {"method": "r²SCAN", "program": "dft", "energy_above_hull_meV_per_atom": 10, "magnetic_order": "none"}, "notes_on_the_results": {"notes": ["By Löwdin's projections in the DFT code, Ir1's d orbitals hold 8.29 electrons, and dxy + dx²−y² − (dxz + dyz)/2 − dz² is +0.02, with z along the axis of Vzz; Ir2's d orbitals hold 8.31 electrons, and dxy + dx²−y² − (dxz + dyz)/2 − dz² is +0.06, with z along the axis of Vzz. These counts move charge from anions to cations, so they compare only between sites with like neighbours, and to about 0.03 electron. A positive imbalance makes Vzz more positive, but uneven p orbitals, which aren't counted, often outweigh it.", "The gradient at Ir1 and Ir2 is less sure than the known error says.", "At Mg, Zn and P, a coarser mesh of k-points may change the gradient by up to a quarter, or by 0.04 × 10²¹ V/m² where it is small."]}, "run_times": {"this_property": ["r²SCAN single point with electric field gradients (20 atoms, 640 k-points): 2.1 min on 4 vCPUs (Intel Xeon).", "r²SCAN single point with electric field gradients on a coarser k-mesh as a check (20 atoms, 324 k-points): 31 s on 4 vCPUs (Intel Xeon).", "r²SCAN single point (20 atoms, 324 k-points): 23 s on 16 vCPUs (AMD EPYC).", "Together these used 17 vCPU-minutes."]}}